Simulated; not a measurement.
{"formula": "Sc2NiSi2", "space_group": "C2/m", "property": "magnetic ground state among collinear orders", "method": {"name": "r²SCAN", "program": "dft", "known_error": "On metals with no moment on V to Ni or in an f shell in our tests, it told rightly whether a magnet has a net moment or is an antiferromagnet in 4 of 7, gave moments to 7 of 18 that have no magnetic order, and made weak magnets' moments several times too large. Its competing phases and elements may have used one too. Put on one zero, their energies agreed within 0.13 meV per atom in nine of ten, but about one magnetic run in fifty ended in another state."}, "notes": ["The moments are spins alone, and a site's is that within a sphere whose radius is about 0.4 of its atom's shortest bond.", "A label such as Sc1 counts that element's sites, in the structure's order.", "The polarisation is averaged over about 0.1 eV.", "r²SCAN can give a metal moments that are too large, or that the real one lacks, and can choose the wrong order."], "caution": "Some of these results are doubtful; see the notes after them.", "structure": {"cell": {"a": 9.726, "b": 3.98, "c": 9.439, "beta": 118.14}, "sites": [["Sc", "4i", 0.0023, 0, 0.3266], ["Sc", "4i", 0.1856, 0, 0.1025], ["Ni", "4i", 0.2749, 0, 0.64], ["Si", "4i", 0.3555, 0, 0.4351], ["Si", "4i", 0.4873, 0, 0.122]], "relaxed_in": "r²SCAN", "starting_structure": "a calculated one from the Alexandria database"}, "values": {"magnetic_order": "ferromagnetic", "kind_of_order_is_decided_in_this_method": true, "net_moment_μB_per_formula_unit": 0.64, "magnetisation_T": 0.093, "site_moments_μB": {"Sc1": 0.08, "Sc2": 0.22, "Ni": 0.05}, "spin_polarisation_at_fermi_level_percent": 28, "list_of_orders": [{"order": "parallel spins", "energy_meV_per_magnetic_atom": 0}, {"order": "spins opposed in none of the Sc2–Sc2 pairs at 3.19 Å and all at 7.10 Å", "energy_meV_per_magnetic_atom": 6.8}, {"order": "spins opposed in all of the Sc2–Sc2 pairs at 3.19 Å and none at 7.10 Å", "energy_meV_per_magnetic_atom": 28}, {"order": "spins opposed in all of the Sc2–Sc2 pairs at 3.19 Å and all at 7.10 Å", "energy_meV_per_magnetic_atom": 29}]}, "ground_state": {"method": "r²SCAN", "program": "dft", "energy_above_hull_meV_per_atom": 3}, "notes_on_the_results": {"notes": ["By their coarse meshes of k-points, the list's energies can be several meV off.", "This is the lowest state found from 13 collinear starts. The list's distances and energies, per magnetic atom, are from rougher runs with fewer k-points, on the structure relaxed from parallel spins. With the full k-points, and relaxed only where that promised a gain, the best other state lies 6.7 meV per magnetic atom higher. The list leaves out the state without moments, which lies at +49. The atoms that count as magnetic here are half of the Sc."]}}